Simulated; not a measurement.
{"formula": "Ba4Sn3O10", "space_group": "Cmce", "property": "infrared spectrum", "method": {"name": "r²SCAN, from the harmonic vibrations at Γ and the Born charges", "program": "dft", "known_error": "In our tests of r²SCAN on 200 measured infrared and Raman lines of 41 crystals, half of the frequencies were within 1.6% and nine in ten within 7%, soft ones worst, but no intensity was compared with a measurement."}, "notes": ["By symmetry, the optical modes are 14Ag + 10B1g + 9B2g + 15B3g, seen in Raman spectra alone; 16B1u + 15B2u + 10B3u, seen in infrared spectra alone; and 10Au, seen in neither.", "Only a few kinds of bond are examined in naming a mode's motion, so it may also stretch others.", "The lines are at their harmonic, transverse frequencies. Stability away from Γ wasn't calculated. Intensities are areas, averaged over directions and for a mole of the formula as it's written. A relative one has the largest as 100, and is null where symmetry forbids the line. Brackets give the direction of the field that is absorbed. Only the main shares of the kinetic energy are given.", "The values leave out spin–orbit coupling.", "The remaining notes are on the crystal's structure and ground state.", "The gap in r²SCAN is typically 20 to 30% too narrow, by our tests."], "caution": "Some of these results are doubtful; see the notes after them.", "structure": {"cell": {"a": 5.983, "b": 13.424, "c": 13.841}, "sites": [["Ba", "8f", 0, 0.032, 0.3573], ["Ba", "8f", 0, 0.2357, 0.114], ["Sn", "4a", 0, 0, 0], ["Sn", "8f", 0, 0.1353, 0.8452], ["O", "8e", 0.25, 0.3858, 0.25], ["O", "8f", 0, 0.0315, 0.1456], ["O", "8f", 0, 0.2181, 0.3362], ["O", "16g", 0.2271, 0.1116, 0.9622]], "relaxed_in": "r²SCAN", "starting_structure": "a calculated one from the Materials Project"}, "values": {"infrared_active_lines": 41, "strongest_line_cm-1": 354, "its_intensity_km_per_mol": 940, "total_intensity_km_per_mol": 11143, "highest_polar_longitudinal_frequency_cm-1": 791, "lines": [{"frequency_cm-1": 36, "symmetry": "B1g", "relative_intensity": null, "raman_active": true, "kinetic_energy": "O 38%, Sn 31%, Ba 31%"}, {"frequency_cm-1": 49, "symmetry": "B1u (∥ c)", "relative_intensity": 21, "raman_active": false, "kinetic_energy": "Ba 78%"}, {"frequency_cm-1": 49, "symmetry": "Au", "relative_intensity": null, "raman_active": false, "kinetic_energy": "Ba 84%"}, {"frequency_cm-1": 51, "symmetry": "Ag", "relative_intensity": null, "raman_active": true, "kinetic_energy": "Ba 93%"}, {"frequency_cm-1": 55, "symmetry": "B2u (∥ b)", "relative_intensity": 0, "raman_active": false, "kinetic_energy": "Ba 97%"}, {"frequency_cm-1": 58, "symmetry": "B1u (∥ c)", "relative_intensity": 5, "raman_active": false, "kinetic_energy": "Ba 56%, Sn 31%"}, {"frequency_cm-1": 62, "symmetry": "B2g", "relative_intensity": null, "raman_active": true, "kinetic_energy": "Ba 66%, O 34%"}, {"frequency_cm-1": 63, "symmetry": "Ag", "relative_intensity": null, "raman_active": true, "kinetic_energy": "Ba 69%, Sn 20%"}, {"frequency_cm-1": 67, "symmetry": "B3g", "relative_intensity": null, "raman_active": true, "kinetic_energy": "Ba 96%"}, {"frequency_cm-1": 69, "symmetry": "B1g", "relative_intensity": null, "raman_active": true, "kinetic_energy": "Ba 73%, O 27%"}, {"frequency_cm-1": 71, "symmetry": "B3u (∥ a)", "relative_intensity": 34, "raman_active": false, "kinetic_energy": "Ba 68%, O 26%"}, {"frequency_cm-1": 74, "symmetry": "Au", "relative_intensity": null, "raman_active": false, "kinetic_energy": "Ba 53%, O 28%, Sn 19%"}, {"frequency_cm-1": 75, "symmetry": "B2g", "relative_intensity": null, "raman_active": true, "kinetic_energy": "Ba 67%, O 25%"}, {"frequency_cm-1": 76, "symmetry": "B2u (∥ b)", "relative_intensity": 0, "raman_active": false, "kinetic_energy": "Ba 80%"}, {"frequency_cm-1": 76, "symmetry": "B1u (∥ c)", "relative_intensity": 16, "raman_active": false, "kinetic_energy": "Ba 76%, Sn 16%"}, {"frequency_cm-1": 80, "symmetry": "B3u (∥ a)", "relative_intensity": 3, "raman_active": false, "kinetic_energy": "O 55%, Sn 25%, Ba 20%"}, {"frequency_cm-1": 82, "symmetry": "B3g", "relative_intensity": null, "raman_active": true, "kinetic_energy": "Ba 92%"}, {"frequency_cm-1": 87, "symmetry": "B3g", "relative_intensity": null, "raman_active": true, "kinetic_energy": "Ba 86%"}, {"frequency_cm-1": 91, "symmetry": "B1g", "relative_intensity": null, "raman_active": true, "kinetic_energy": "O 67%, Ba 33%"}, {"frequency_cm-1": 93, "symmetry": "Ag", "relative_intensity": null, "raman_active": true, "kinetic_energy": "Ba 97%"}, {"frequency_cm-1": 104, "symmetry": "B2u (∥ b)", "relative_intensity": 3, "raman_active": false, "kinetic_energy": "Ba 41%, O 35%, Sn 24%"}, {"frequency_cm-1": 105, "symmetry": "B1g", "relative_intensity": null, "raman_active": true, "kinetic_energy": "Ba 53%, O 28%, Sn 19%"}, {"frequency_cm-1": 107, "symmetry": "B3u (∥ a)", "relative_intensity": 42, "raman_active": false, "kinetic_energy": "O 44%, Ba 43%"}, {"frequency_cm-1": 110, "symmetry": "Ag", "relative_intensity": null, "raman_active": true, "kinetic_energy": "Ba 65%, O 26%"}, {"frequency_cm-1": 111, "symmetry": "Au", "relative_intensity": null, "raman_active": false, "kinetic_energy": "O 50%, Sn 35%, Ba 15%"}, {"frequency_cm-1": 115, "symmetry": "B1u (∥ c)", "relative_intensity": 2, "raman_active": false, "kinetic_energy": "Ba 72%, Sn 24%"}, {"frequency_cm-1": 116, "symmetry": "B3g", "relative_intensity": null, "raman_active": true, "kinetic_energy": "Ba 92%"}, {"frequency_cm-1": 120, "symmetry": "B2u (∥ b)", "relative_intensity": 25, "raman_active": false, "kinetic_energy": "Sn 47%, Ba 34%, O 19%"}, {"frequency_cm-1": 124, "symmetry": "B2g", "relative_intensity": null, "raman_active": true, "kinetic_energy": "Ba 60%, O 34%"}, {"frequency_cm-1": 126, "symmetry": "B1u (∥ c)", "relative_intensity": 15, "raman_active": false, "kinetic_energy": "Ba 43%, Sn 30%, O 27%"}, {"frequency_cm-1": 131, "symmetry": "Au", "relative_intensity": null, "raman_active": false, "kinetic_energy": "Ba 42%, O 30%, Sn 28%"}, {"frequency_cm-1": 137, "symmetry": "B2u (∥ b)", "relative_intensity": 29, "raman_active": false, "kinetic_energy": "Sn 48%, Ba 35%, O 18%"}, {"frequency_cm-1": 141, "symmetry": "B3g", "relative_intensity": null, "raman_active": true, "kinetic_energy": "Sn 65%, O 21%"}, {"frequency_cm-1": 143, "symmetry": "B3u (∥ a)", "relative_intensity": 4, "raman_active": false, "kinetic_energy": "Sn 50%, O 41%"}, {"frequency_cm-1": 149, "symmetry": "Ag", "relative_intensity": null, "raman_active": true, "kinetic_energy": "Ba 54%, O 41%"}, {"frequency_cm-1": 152, "symmetry": "B2u (∥ b)", "relative_intensity": 23, "raman_active": false, "kinetic_energy": "Ba 51%, O 39%"}, {"frequency_cm-1": 153, "symmetry": "B1u (∥ c)", "relative_intensity": 0, "raman_active": false, "kinetic_energy": "Sn 73%, Ba 16%"}, {"frequency_cm-1": 168, "symmetry": "Ag", "relative_intensity": null, "raman_active": true, "kinetic_energy": "Sn 47%, O 36%, Ba 17%"}, {"frequency_cm-1": 169, "symmetry": "B3g", "relative_intensity": null, "raman_active": true, "kinetic_energy": "O 60%, Sn 29%"}, {"frequency_cm-1": 178, "symmetry": "B2g", "relative_intensity": null, "raman_active": true, "kinetic_energy": "O 89%"}, {"frequency_cm-1": 183, "symmetry": "B1g", "relative_intensity": null, "raman_active": true, "kinetic_energy": "O 99%"}, {"frequency_cm-1": 189, "symmetry": "B3u (∥ a)", "relative_intensity": 15, "raman_active": false, "kinetic_energy": "O 60%, Sn 34%"}, {"frequency_cm-1": 190, "symmetry": "B1u (∥ c)", "relative_intensity": 19, "raman_active": false, "kinetic_energy": "O 82%, Sn 15%"}, {"frequency_cm-1": 194, "symmetry": "B1g", "relative_intensity": null, "raman_active": true, "kinetic_energy": "O 62%, Sn 29%"}, {"frequency_cm-1": 198, "symmetry": "B3g", "relative_intensity": null, "raman_active": true, "kinetic_energy": "O 52%, Sn 44%"}, {"frequency_cm-1": 202, "symmetry": "Au", "relative_intensity": null, "raman_active": false, "kinetic_energy": "O 96%"}, {"frequency_cm-1": 204, "symmetry": "B3u (∥ a)", "relative_intensity": 3, "raman_active": false, "kinetic_energy": "O 95%"}, {"frequency_cm-1": 212, "symmetry": "B2u (∥ b)", "relative_intensity": 0, "raman_active": false, "kinetic_energy": "Sn 61%, O 34%"}, {"frequency_cm-1": 213, "symmetry": "B2g", "relative_intensity": null, "raman_active": true, "kinetic_energy": "O 80%, Sn 18%"}, {"frequency_cm-1": 236, "symmetry": "Au", "relative_intensity": null, "raman_active": false, "kinetic_energy": "Sn 64%, O 33%"}, {"frequency_cm-1": 243, "symmetry": "Ag", "relative_intensity": null, "raman_active": true, "kinetic_energy": "Sn 52%, O 47%"}, {"frequency_cm-1": 261, "symmetry": "B1u (∥ c)", "relative_intensity": 75, "raman_active": false, "kinetic_energy": "O 78%, Sn 19%"}, {"frequency_cm-1": 270, "symmetry": "Ag", "relative_intensity": null, "raman_active": true, "kinetic_energy": "O 64%, Sn 35%", "motion": "stretches Sn–O"}, {"frequency_cm-1": 274, "symmetry": "B2g", "relative_intensity": null, "raman_active": true, "kinetic_energy": "O 59%, Sn 37%"}, {"frequency_cm-1": 275, "symmetry": "B1g", "relative_intensity": null, "raman_active": true, "kinetic_energy": "O 86%"}, {"frequency_cm-1": 279, "symmetry": "B3g", "relative_intensity": null, "raman_active": true, "kinetic_energy": "O 89%"}, {"frequency_cm-1": 288, "symmetry": "Au", "relative_intensity": null, "raman_active": false, "kinetic_energy": "O 88%"}, {"frequency_cm-1": 291, "symmetry": "B1u (∥ c)", "relative_intensity": 53, "raman_active": false, "kinetic_energy": "Sn 67%, O 32%"}, {"frequency_cm-1": 300, "symmetry": "B2u (∥ b)", "relative_intensity": 7, "raman_active": false, "kinetic_energy": "O 65%, Sn 34%"}, {"frequency_cm-1": 313, "symmetry": "B2u (∥ b)", "relative_intensity": 52, "raman_active": false, "kinetic_energy": "Sn 54%, O 44%"}, {"frequency_cm-1": 313, "symmetry": "B3u (∥ a)", "relative_intensity": 95, "raman_active": false, "kinetic_energy": "O 83%, Sn 16%"}, {"frequency_cm-1": 315, "symmetry": "B3g", "relative_intensity": null, "raman_active": true, "kinetic_energy": "O 88%"}, {"frequency_cm-1": 322, "symmetry": "B2g", "relative_intensity": null, "raman_active": true, "kinetic_energy": "O 84%, Sn 16%"}, {"frequency_cm-1": 323, "symmetry": "Ag", "relative_intensity": null, "raman_active": true, "kinetic_energy": "O 86%"}, {"frequency_cm-1": 341, "symmetry": "B1u (∥ c)", "relative_intensity": 8, "raman_active": false, "kinetic_energy": "O 84%, Sn 16%"}, {"frequency_cm-1": 345, "symmetry": "Au", "relative_intensity": null, "raman_active": false, "kinetic_energy": "O 82%, Sn 17%"}, {"frequency_cm-1": 354, "symmetry": "B2u (∥ b)", "relative_intensity": 100, "raman_active": false, "kinetic_energy": "O 74%, Sn 26%"}, {"frequency_cm-1": 357, "symmetry": "B1g", "relative_intensity": null, "raman_active": true, "kinetic_energy": "O 99%", "motion": "stretches Sn–O"}, {"frequency_cm-1": 361, "symmetry": "B1u (∥ c)", "relative_intensity": 5, "raman_active": false, "kinetic_energy": "O 71%, Sn 27%", "motion": "stretches Sn–O"}, {"frequency_cm-1": 373, "symmetry": "B2g", "relative_intensity": null, "raman_active": true, "kinetic_energy": "O 98%"}, {"frequency_cm-1": 383, "symmetry": "B3u (∥ a)", "relative_intensity": 18, "raman_active": false, "kinetic_energy": "O 95%", "motion": "stretches Sn–O"}, {"frequency_cm-1": 389, "symmetry": "Au", "relative_intensity": null, "raman_active": false, "kinetic_energy": "O 93%", "motion": "stretches Sn–O"}, {"frequency_cm-1": 391, "symmetry": "B2u (∥ b)", "relative_intensity": 37, "raman_active": false, "kinetic_energy": "O 88%", "motion": "stretches Sn–O"}, {"frequency_cm-1": 392, "symmetry": "B3g", "relative_intensity": null, "raman_active": true, "kinetic_energy": "O 97%"}, {"frequency_cm-1": 408, "symmetry": "Ag", "relative_intensity": null, "raman_active": true, "kinetic_energy": "O 96%"}, {"frequency_cm-1": 435, "symmetry": "B1u (∥ c)", "relative_intensity": 96, "raman_active": false, "kinetic_energy": "O 90%", "motion": "stretches Sn–O"}, {"frequency_cm-1": 438, "symmetry": "B3g", "relative_intensity": null, "raman_active": true, "kinetic_energy": "O 96%", "motion": "stretches Sn–O"}, {"frequency_cm-1": 449, "symmetry": "Ag", "relative_intensity": null, "raman_active": true, "kinetic_energy": "O 94%", "motion": "stretches Sn–O"}, {"frequency_cm-1": 450, "symmetry": "B1g", "relative_intensity": null, "raman_active": true, "kinetic_energy": "O 98%", "motion": "stretches Sn–O"}, {"frequency_cm-1": 452, "symmetry": "B2g", "relative_intensity": null, "raman_active": true, "kinetic_energy": "O 96%", "motion": "stretches Sn–O"}, {"frequency_cm-1": 468, "symmetry": "B3u (∥ a)", "relative_intensity": 80, "raman_active": false, "kinetic_energy": "O 89%", "motion": "stretches Sn–O"}, {"frequency_cm-1": 469, "symmetry": "Au", "relative_intensity": null, "raman_active": false, "kinetic_energy": "O 88%", "motion": "stretches Sn–O"}, {"frequency_cm-1": 483, "symmetry": "B2u (∥ b)", "relative_intensity": 51, "raman_active": false, "kinetic_energy": "O 93%", "motion": "stretches Sn–O"}, {"frequency_cm-1": 504, "symmetry": "Ag", "relative_intensity": null, "raman_active": true, "kinetic_energy": "O 94%", "motion": "stretches Sn–O"}, {"frequency_cm-1": 510, "symmetry": "B1u (∥ c)", "relative_intensity": 36, "raman_active": false, "kinetic_energy": "O 90%", "motion": "stretches Sn–O"}, {"frequency_cm-1": 516, "symmetry": "B3g", "relative_intensity": null, "raman_active": true, "kinetic_energy": "O 94%", "motion": "stretches Sn–O"}, {"frequency_cm-1": 544, "symmetry": "B2u (∥ b)", "relative_intensity": 6, "raman_active": false, "kinetic_energy": "O 90%", "motion": "stretches Sn–O"}, {"frequency_cm-1": 564, "symmetry": "B1u (∥ c)", "relative_intensity": 7, "raman_active": false, "kinetic_energy": "O 93%", "motion": "stretches Sn–O"}, {"frequency_cm-1": 574, "symmetry": "B2u (∥ b)", "relative_intensity": 2, "raman_active": false, "kinetic_energy": "O 87%", "motion": "stretches Sn–O"}, {"frequency_cm-1": 592, "symmetry": "Ag", "relative_intensity": null, "raman_active": true, "kinetic_energy": "O 100%", "motion": "stretches Sn–O"}, {"frequency_cm-1": 594, "symmetry": "B3g", "relative_intensity": null, "raman_active": true, "kinetic_energy": "O 100%", "motion": "stretches Sn–O"}, {"frequency_cm-1": 623, "symmetry": "B1u (∥ c)", "relative_intensity": 3, "raman_active": false, "kinetic_energy": "O 93%", "motion": "stretches Sn–O"}, {"frequency_cm-1": 625, "symmetry": "B3g", "relative_intensity": null, "raman_active": true, "kinetic_energy": "O 93%", "motion": "stretches Sn–O"}, {"frequency_cm-1": 646, "symmetry": "Ag", "relative_intensity": null, "raman_active": true, "kinetic_energy": "O 95%", "motion": "stretches Sn–O"}, {"frequency_cm-1": 647, "symmetry": "B2u (∥ b)", "relative_intensity": 89, "raman_active": false, "kinetic_energy": "O 94%", "motion": "stretches Sn–O"}, {"frequency_cm-1": 683, "symmetry": "B1g", "relative_intensity": null, "raman_active": true, "kinetic_energy": "O 96%", "motion": "stretches Sn–O"}, {"frequency_cm-1": 683, "symmetry": "B3u (∥ a)", "relative_intensity": 73, "raman_active": false, "kinetic_energy": "O 96%", "motion": "stretches Sn–O"}, {"frequency_cm-1": 776, "symmetry": "B1u (∥ c)", "relative_intensity": 34, "raman_active": false, "kinetic_energy": "O 97%", "motion": "stretches Sn–O"}, {"frequency_cm-1": 789, "symmetry": "B3g", "relative_intensity": null, "raman_active": true, "kinetic_energy": "O 96%", "motion": "stretches Sn–O"}]}, "ground_state": {"method": "r²SCAN", "program": "dft", "energy_above_hull_meV_per_atom": 80, "magnetic_order": "none"}, "notes_on_the_results": {"notes": ["The second strongest line, at 435 cm⁻¹, is 96% as strong as the strongest, so a small error could make them change places.", "The Born charges, as means over directions and each element's atoms, are 2.75 for Ba, 3.75 for Sn and −2.22 for O. A line's dipole needn't follow from the mean Born charges, since their principal values run from 3.04 to 4.39 for Sn and from −3.34 to −1.72 for O.", "The remaining notes are on the crystal's structure and ground state.", "The crystal lies 80 meV per atom above another structure of this formula, one from the Materials Project in space group I4/mmm."]}, "run_times": {"this_property": ["r²SCAN DFPT Γ-point phonons, permittivity and Born charges with their ground state (34 atoms, 16 k-points, further k-points of its own for the field's response): 6.3 min on 4 vCPUs (AMD EPYC)."]}}